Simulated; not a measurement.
{"formula": "HfNiCuSi2", "space_group": "I-4m2", "property": "surface energy and work function", "of": {"face": "(1 0 1)", "terminations": ["Hf, with Ni at 0.87 Å beneath it as cut", "Cu, with Si at 0.47 Å beneath it as cut"]}, "method": {"name": "r²SCAN on a slab", "program": "dft", "known_error": "In our r²SCAN tests, work functions were 0.2 eV too low on average and up to 0.7 (37 faces of 16 crystals), and five elements' mean surface energies within 21% of measurement; compounds' are untested."}, "notes": ["The slab has no spin, so any moment that Ni would take up at the face is left out.", "The surface stress is rough: in our test on one face of a metal, it went from 0.8 to 1.9 N/m with the mesh and the thickness.", "The cut breaks 20.4 Hf–Si (2.86 Å), 15.3 Hf–Cu (3.10 Å), 10.2 Ni–Cu (2.62 Å), 5.1 Cu–Si (2.29 Å), 5.1 Hf–Hf (3.71 Å), 5.1 Hf–Ni (3.10 Å) and 5.1 Ni–Si (2.29 Å) bonds per nm², for the two new faces together.", "The slab's two sides differ, so its energy and stress are their means, and any pair of numbers is in the order of the terminations.", "The slab is bare and stoichiometric. A learned potential (PET-OMat) chose its cut and starting positions, from which r²SCAN relaxed it, with its middle held. A reconstruction may have been missed, and no other thickness was tried.", "The values leave out spin–orbit coupling."], "structure": {"cell": {"a": 3.706, "c": 9.927}, "sites": [["Hf", "2a", 0, 0, 0], ["Ni", "2c", 0, 0.5, 0.25], ["Cu", "2d", 0, 0.5, 0.75], ["Si", "4e", 0, 0, 0.3848]], "relaxed_in": "r²SCAN", "starting_structure": "a guess, made by putting other elements into another crystal's structure, and relaxing or resizing it with learned potentials", "slab": {"atoms": 25, "thickness_A": 17.4, "surface_cell": {"a": 3.71, "b": 5.61, "gamma": 109.3}}}, "values": {"mean_surface_energy_J_per_m2": 2.17, "work_function_eV": [3.52, 4.82], "mean_tensile_surface_stress_averaged_over_directions_N_per_m": 1.2, "outer_atoms_move_out_from_slab_middle_A": [{"Hf": -0.34}, {"Cu": -0.19}]}, "ground_state": {"method": "r²SCAN", "program": "dft", "energy_above_hull_meV_per_atom": 0, "magnetic_order": "none"}, "notes_on_the_results": {"notes": ["Another cut of this face gives 2.2 J/m², as the mean of its two sides."]}, "run_times": {"this_property": ["The learned potential PET-OMat, first guess at the structure, which DFT may not use (5 atoms): 6 s on 4 vCPUs (Intel Xeon).", "The learned potential PET-OMat, screening and relaxations of candidate slabs, 3 runs (at most 112 atoms): from 26 s (1 face) to 2.1 min (12 faces) on 16 vCPUs (Intel Xeon), summing to 3.1 min.", "r²SCAN relaxation in a fixed cell, 6 runs (cell with vacuum): from 26 s (15 atoms, 100 k-points, 4 steps) to 4.1 min (50 atoms, 40 k-points, 5 steps) on 16 vCPUs, summing to 8.2 min.", "r²SCAN single point, 8 runs: from 29 s (15 atoms, 225 k-points, cell with vacuum) to 2.5 min (50 atoms, 90 k-points, cell with vacuum) on 16 vCPUs (AMD EPYC), summing to 8.4 min.", "r²SCAN single point, 3 runs (5 atoms): from 50 s (3,150 k-points) to 1.7 min (3,240 k-points) on 4 vCPUs (AMD EPYC), summing to 3.9 min.", "Together these used 5.5 vCPU-hours.", "These runs were for 6 cuts of its faces together."]}}